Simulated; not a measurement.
{"formula": "Mg6MnSe8", "space_group": "Fm-3m", "property": "phonon spectrum", "method": {"name": "harmonic phonons by finite displacements in r²SCAN", "program": "The DFT code for the forces and phonopy 4.13 for the interpolation, with our own scripts for the force constants and sums", "known_error": "In our tests of r²SCAN on magnetic insulators, mostly with a U, the highest optical frequency at Γ, without any longitudinal shift, was typically 1% from the measured one and at worst 35% (17 crystals), and the entropy, which lacks the spins' part, up to 22% too low (4)."}, "notes": ["The force constants are from frozen waves at 4 distinct wavevectors, on a superlattice that is at least 15 Å across.", "Its magnetic state has less symmetry than its space group, as has any distortion that comes with it, which can split modes, and where it makes two kinds of one named point, the softer is listed.", "The sums over the modes are given whether or not the crystal survives to each temperature, and leave out anharmonicity, thermal expansion and the spins' part.", "An instability between the calculated wavevectors could be missed, as could a weak one to a uniform strain.", "The Debye temperature is that of a Debye spectrum with the same mean frequency, and can lie far from the usual one, which rests on the sound waves.", "The dispersion's lines are in the reciprocal axes of the conventional cell, and run from Γ up to the wave that doubles the primitive cell. A point with * is interpolated, which is least sure for the lowest branches, and can make a real mode imaginary. The moments make some equivalent directions unlike. Each line is only one of those, and its indices don't say which. Without the LO–TO splitting, its longitudinal modes may be too low at ζ = 0, and any interpolated point is less sure.", "The remaining notes are on the crystal's structure and ground state.", "r²SCAN can choose the wrong magnetic order, or give one to a crystal that really has none."], "caution": "Some of these results are doubtful; see the notes after them.", "values": {"has_imaginary_modes": false, "highest_frequency_cm-1": 337, "optical_frequencies_at_gamma_cm-1": [85, 85, 85, 91, 91, 91, 112, 112, 112, 117, 117, 117, 126, 127, 129, 129, 129, 157, 184, 184, 184, 188, 188, 188, 193, 193, 196, 196, 196, 210, 210, 210, 216, 216, 216, 232, 232, 232, 290, 290, 290, 337], "frequencies_at_zone_boundary_cm-1": {"L": [59, 59, 88, 88, 93, 95, 99, 99, 116, 121, 121, 130, 130, 134, 134, 136, 136, 141, 141, 144, 145, 145, 148, 158, 188, 192, 192, 197, 197, 202, 209, 209, 211, 213, 213, 222, 222, 237, 237, 252, 255, 257, 258, 290, 312], "X": [67, 67, 69, 69, 93, 106, 106, 107, 107, 111, 120, 122, 122, 125, 125, 127, 136, 149, 149, 151, 155, 168, 168, 170, 179, 188, 194, 194, 200, 200, 213, 214, 214, 221, 221, 222, 227, 231, 231, 236, 247, 258, 258, 283, 286]}, "dispersion_cm-1": {"(ζ, 0, 0)": {"ζ = 0": [0, 0, 0, 85, 85, 85, 91, 91, 91, 112, 112, 112, 117, 117, 117, 126, 127, 129, 129, 129, 157, 184, 184, 184, 188, 188, 188, 193, 193, 196, 196, 196, 210, 210, 210, 216, 216, 216, 232, 232, 232, 290, 290, 290, 337], "ζ = 1/2*": [42, 42, 70, 82, 82, 98, 98, 112, 114, 114, 116, 118, 118, 118, 119, 127, 129, 129, 130, 154, 159, 167, 167, 169, 184, 192, 194, 194, 198, 198, 204, 209, 213, 213, 219, 219, 221, 223, 232, 232, 242, 277, 278, 287, 315], "ζ = 1": [67, 67, 69, 69, 93, 106, 106, 107, 107, 111, 120, 122, 122, 125, 125, 127, 136, 149, 149, 151, 155, 168, 168, 170, 179, 188, 194, 194, 200, 200, 213, 214, 214, 221, 221, 222, 227, 231, 231, 236, 247, 258, 258, 283, 286]}, "(ζ, ζ, 0)": {"ζ = 0": [0, 0, 0, 85, 85, 85, 91, 91, 91, 112, 112, 112, 117, 117, 117, 126, 127, 129, 129, 129, 157, 184, 184, 184, 188, 188, 188, 193, 193, 196, 196, 196, 210, 210, 210, 216, 216, 216, 232, 232, 232, 290, 290, 290, 337], "ζ = 1/2*": [56, 61, 83, 84, 93, 93, 107, 109, 110, 111, 120, 120, 122, 125, 128, 131, 135, 140, 145, 150, 152, 154, 157, 158, 185, 194, 195, 198, 199, 200, 202, 209, 209, 215, 220, 223, 224, 230, 233, 236, 258, 260, 271, 291, 301], "ζ = 1": [67, 67, 69, 69, 93, 106, 106, 107, 107, 111, 120, 122, 122, 125, 125, 127, 136, 149, 149, 151, 155, 168, 168, 170, 179, 188, 194, 194, 200, 200, 213, 214, 214, 221, 221, 222, 227, 231, 231, 236, 247, 258, 258, 283, 286]}, "(ζ, ζ, ζ)": {"ζ = 0": [0, 0, 0, 85, 85, 85, 91, 91, 91, 112, 112, 112, 117, 117, 117, 126, 127, 129, 129, 129, 157, 184, 184, 184, 188, 188, 188, 193, 193, 196, 196, 196, 210, 210, 210, 216, 216, 216, 232, 232, 232, 290, 290, 290, 337], "ζ = 1/4*": [37, 37, 65, 90, 92, 92, 97, 97, 107, 114, 114, 116, 119, 119, 125, 128, 128, 137, 137, 140, 155, 164, 164, 170, 188, 191, 191, 197, 197, 202, 203, 203, 210, 210, 214, 222, 222, 227, 229, 229, 251, 278, 278, 288, 324], "ζ = 1/2": [59, 59, 88, 88, 93, 95, 99, 99, 116, 121, 121, 130, 130, 134, 134, 136, 136, 141, 141, 144, 145, 145, 148, 158, 188, 192, 192, 197, 197, 202, 209, 209, 211, 213, 213, 222, 222, 237, 237, 252, 255, 257, 258, 290, 312]}}, "density_of_states": {"bin_width_cm-1": 20, "percent_of_modes": [0, 0, 2, 4, 8, 12, 14, 10, 3, 12, 13, 10, 4, 4, 3, 1, 0]}, "mean_frequency_cm-1": 169, "mean_frequency_by_element_cm-1": {"Mg": 206, "Mn": 209, "Se": 136}, "debye_temperature_of_the_mean_frequency_K": 323, "widest_gap_cm-1": 0, "zero_point_energy_meV_per_atom": 31.3, "vibrational_free_energy_meV_per_atom": {"50 K": 31, "100 K": 28, "200 K": 9, "298 K": -20, "600 K": -151, "1000 K": -386}, "vibrational_entropy_J_per_K_mol_atoms": {"50 K": 2.8, "100 K": 10.4, "200 K": 23.7, "298 K": 32.8, "600 K": 49.7, "1000 K": 62.3}, "isochoric_heat_capacity_J_per_K_mol_atoms": {"50 K": 6.6, "100 K": 15.6, "200 K": 21.9, "298 K": 23.5, "600 K": 24.6, "1000 K": 24.8}, "isochoric_specific_heat_at_298_K_J_per_g_K": 0.423, "mean_on_site_force_constant_N_per_m": {"Mg": 65, "Mn": 156, "Se": 96}, "rms_displacement_along_one_axis_at_298_K_Å": {"Mg": 0.106, "Mn": 0.085, "Se": 0.09}, "rms_displacement_along_one_axis_at_0_K_Å": {"Mg": 0.061, "Mn": 0.043, "Se": 0.042}}, "structure": {"cell": {"a": 10.858}, "sites": [["Mg", "24d", 0, 0.25, 0.25], ["Mn", "4a", 0, 0, 0], ["Se", "8c", 0.25, 0.25, 0.25], ["Se", "24e", 0.2344, 0, 0]], "relaxed_in": "r²SCAN", "starting_structure": "a calculated one from the Alexandria database"}, "ground_state": {"method": "r²SCAN", "program": "dft", "energy_above_hull_meV_per_atom": 29, "magnetic_order": "antiferromagnetic"}, "notes_on_the_results": {"notes": ["No Born charges could be had, so the LO–TO splitting is left out near Γ, and the top of each band of modes may be too low. So may the highest frequency, and any gap between the bands may be too wide or not be real.", "The zone's boundary is listed only where a wave doubles the cell. The softest mode there has 81% of its kinetic energy on Se and 13% on Mn, and moves the atoms mostly across the wavevector. Mn moves furthest.", "The spectrum has no gap wider than 6 cm⁻¹.", "The forces are those of its calculated antiferromagnetic order at 0 K.", "The remaining notes are on the crystal's structure and ground state.", "Without a U, the gap in r²SCAN of a compound with moments on an open d shell can be several times too narrow."]}, "run_times": {"this_property": ["r²SCAN single point, 42 runs (spin-polarised): from 36 s (30 atoms, 108 k-points) to 4.6 min (60 atoms, 54 k-points) on 16 vCPUs (AMD EPYC), summing to 1.9 h.", "PBEsol+U single point, 6 runs (30 atoms, 3×3×3 k-mesh, spin-polarised): 25 to 38 s each on 4 vCPUs (AMD EPYC), summing to 3.0 min.", "PBEsol+U single point (30 atoms, 150 k-points, spin-polarised): 34 s on 16 vCPUs (AMD EPYC).", "PBEsol+U search for the lowest filling of the orbitals (30 atoms, 4 k-points, spin-polarised, light settings): 47 s on 4 vCPUs (AMD EPYC).", "PBEsol+U relaxation, 2 runs (30 atoms, spin-polarised): 23 s (64 k-points, 3 steps) and 27 s (36 k-points, 7 steps) on 16 vCPUs (AMD EPYC).", "PBEsol+U single point with band energies (30 atoms, 150 k-points, bands at 61 k-points, spin-polarised): 64 s on 16 vCPUs (AMD EPYC).", "phonopy, phonon spectrum and thermal properties from given force constants (15 atoms): 2 s on 4 vCPUs (AMD EPYC).", "phonopy, phonon density of states from given force constants (15 atoms): 2 s on 4 vCPUs (AMD EPYC).", "phonopy, phonon dispersion from given force constants (15 atoms): 2 s on 4 vCPUs (AMD EPYC).", "Together these used 31 vCPU-hours."]}}